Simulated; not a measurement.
{"formula": "AlP", "crystal": "AlP", "space_group": "F-43m", "property": "how much a point defect lowers the lattice thermal conductivity", "of": {"defect": "S on P's site", "site": "4c (0.25, 0.25, 0.25)", "charge": 1, "unpaired_electrons": 0, "guest's_distance_from_that_site_in_r²SCAN_Å": 0.0, "masses_amu": {"S": 32.1, "P": 31.0}, "1e20_per_cm3_as_percent_of_the_atoms": 0.2}, "series": ["Defects on P's site in AlP, at a charge of +1, as scatterers of heat", "S on P's site in AlP, at each charge, as a scatterer of heat", "S on P's site in different crystals, at a charge of +1, as a scatterer of heat"], "method": {"programs": "VASP 6.6.1 for the forces, phono3py 4.13 for three-phonon scattering and the Boltzmann equation, FourPhonon 1.3 for four-phonon scattering, and our own scripts for the sum over the three lowest branches, isotope scattering (by Tamura's formula), relaxations, force constants and T-matrix", "steps": ["The defect's spin and starting structure were taken from a separate search of ours in VASP, among several structures. By that search's energies in r²SCAN, set against HSE06's band edges, this is its stable charge for Fermi levels from 0 to 2.23 eV above the valence-band top, in a gap of 2.28 eV.", "It was relaxed in r²SCAN in supercells of 64 and 216 sites, and from r²SCAN's structure in HSE06 and in PBEsol in 64, each at that method's own lattice constants, in a uniform background charge. Since one k-point can distort a defect in the small supercell, r²SCAN relaxed it there with 4 symmetric ones, and the force that one alone then leaves was taken out of the other two methods' relaxations. Its distances and stretching constants are given for the large supercell in r²SCAN, and for the small one in the other two.", "In each of those, force constants were calculated for the guest and its first neighbours, and for any far-moved or spin-bearing atoms and their neighbours, by moves of ±0.02 Å, with symmetry used for equivalent atoms. In r²SCAN's small supercell that was done for the nearest 17 atoms, out to about the second neighbours, and every method takes the outer ones' part from there. HSE06 and PBEsol take the change from the small supercell to the large one from r²SCAN. Further out, to about 11 Å, the change in the force constants comes from the defect's strain and the pure crystal's third-order constants.", "Each phonon's rate of scattering is the T-matrix's, which holds to all orders for one defect in an endless crystal (after Mingo and others, 2010). It's averaged over the defect's orientations, multiplied by the concentration, and added to the phonon's other rates. A rate that is given for a frequency is a weighted mean over the phonons within about 12% of it, each scaled to it as the fourth power (or within about 20% and as the square, for the pure crystal's). So near a sharp resonance it can be far from the rate at that very frequency. Mass and bonds interfere, so their separate parts don't add up to the whole. A resonance here is a frequency at which one scattering channel's phase shift rises through an odd multiple of π/2, where that channel scatters as strongly as it can. It may be sharp or very broad, and is counted only if the shift goes on by at least 0.1π before it falls back. The shifts are found with the crystal's spectrum smoothed over about 0.2% of its highest frequency, so a resonance that needs a sharper feature of that spectrum, such as a flat band's edge, isn't counted. In 200 tests on coarser grids of frequencies and wavevectors, 96% gave the same result within 3%. In the others the lowest resonance moved by up to 60%, or was found on only one grid.", "The pure crystal was relaxed in each method, at 0 K and with no thermal expansion. HSE06's was relaxed in r²SCAN with the hybrid's change in the forces and stress added, as found in a supercell of 64 atoms.", "Its harmonic force constants come from moving each atom by ±0.02 Å, in r²SCAN in a supercell of 216 atoms. HSE06's and PBEsol's are those, plus the method's own difference from r²SCAN in 64 atoms. Each supercell has one k-point, away from Γ, and a cutoff of 420 eV. The dipoles' long-range part has VASP's Born charges in PBEsol, and the electronic permittivity in r²SCAN from our DFT code. It's multiplied by 1.00 in HSE06 and 0.90 in PBEsol, as fitted to their distant force constants.", "Its third- and fourth-order constants were fitted to the forces in small, randomly shaken supercells, in r²SCAN and in PBEsol. HSE06 has no fit of its own. It takes r²SCAN's, with the third order multiplied by 1.00, the ratio of the two methods' cubic forces in one shaken supercell.", "The conductivity is the lattice's alone, with three-phonon, four-phonon and natural isotope scattering, and is a mean over directions unless one is named. Relaxation times were summed over a mesh of 29,791 wavevectors, except in the three lowest branches, which our own script summed over 6,000 distinct ones that crowd towards Γ. There the three- and four-phonon rates are interpolated, with the three-phonon ones near Γ calculated on meshes two and four times as fine. For longer waves than were calculated, both are taken to fall as the square of the frequency. What the full solution of the Boltzmann equation adds to the relaxation times' result was taken from a mesh of 9,261 wavevectors, and the tunnelling between branches was added."], "known_error": "This method missed our pass mark against measurements at 300 K. For 11 impurities that give few free carriers, r²SCAN's added thermal resistivity is typically off by a factor of 1.6, either way, where the mark was 1.5. The worst three are off by 2.5 to 3, and the conductivity itself typically by 22%. Of 21 pairs of their samples that differ clearly, 15 are in the right order. A twelfth impurity gave no result. It's much worse for dopants that give free carriers. For five in Si, 3C-SiC and GaN, the measured added resistivity is typically four times r²SCAN's, and can be far more, probably because the carriers' own scattering is left out. So these values aren't those of a crystal with that many free carriers. The change in the force constants is cut off beyond the nearest atoms, in every method alike. Against r²SCAN's own forces for a frozen sound wave, on ten dopants, that put the bonds' part of the scattering off by about 10% in the middle of the acoustic band, and by a typical factor of 1.5 (2.7 at worst) at the lowest frequencies tested, either way. Against published calculations of 12 defects, r²SCAN's added resistivity is within 40% for nine. For three shallow dopants it's about two to four times smaller than theirs, which we haven't explained."}, "results": {"r²SCAN": {"mean_conductivity_at_300_K_without_free_carriers_W_per_m_K": {"pure": 107, "1e17 per cm³": 107, "1e18 per cm³": 107, "1e19 per cm³": 107, "1e20 per cm³": 99.7, "1e21 per cm³": 71.2}, "defects_per_cm3_that_lower_it_by": {"a tenth": 1.5e+20, "half": "over 1e21"}, "with_1e20_defects_per_cm3": {"fall_at_300_K_percent": 7.2, "added_thermal_resistivity_at_300_K_m_K_per_kW": 0.72, "conductivity_at_300_K_with_part_of_the_scattering_W_per_m_K": {"the change of mass alone": 107, "the change of the bonds alone": 99.7}, "other_conductivities_W_per_m_K": {"at 200 K": {"pure": 195, "with_defects": 173}, "at 400 K": {"pure": 73.8, "with_defects": 69.9}, "at 600 K": {"pure": 44.3, "with_defects": 42.9}, "with boundaries that limit free paths to 20 nm, at 300 K": {"pure": 14.5, "with_defects": 13.7}, "with boundaries that limit free paths to 100 nm, at 300 K": {"pure": 37.5, "with_defects": 34.8}, "with boundaries that limit free paths to 1000 nm, at 300 K": {"pure": 76.3, "with_defects": 70.1}}, "below_which_half_of_the_heat_is_carried_by_relaxation_times_at_300_K": {"frequency_THz": {"pure": 3.4}, "free_path_nm": {"pure": 190}}, "mean_scattering_rates_of_phonons_at_300_K_per_ns": {"1 THz": {"by_the_defects": 0.0028, "by_their_mass_alone": 5.4e-05, "by_their_bonds_alone": 0.0028, "in_the_pure_crystal": 2.7}, "1.5 THz": {"by_the_defects": 0.016, "by_their_mass_alone": 0.0003, "by_their_bonds_alone": 0.016, "in_the_pure_crystal": 5.5}, "2 THz": {"by_the_defects": 0.062, "by_their_mass_alone": 0.0011, "by_their_bonds_alone": 0.062, "in_the_pure_crystal": 6.9}, "3 THz": {"by_the_defects": 0.7, "by_their_mass_alone": 0.0088, "by_their_bonds_alone": 0.72, "in_the_pure_crystal": 25}, "4 THz": {"by_the_defects": 3.8, "by_their_mass_alone": 0.045, "by_their_bonds_alone": 4.0, "in_the_pure_crystal": 40}, "6 THz": {"by_the_defects": 3.7, "by_their_mass_alone": 0.057, "by_their_bonds_alone": 3.7, "in_the_pure_crystal": 56}}}, "lowest_resonance": "none up to 7.2 THz, below which over 90% of the pure crystal's heat is carried", "the_guest's_neighbours": [{"to": "4 Al", "distance_Å": 2.44, "stretching_constant_eV_per_Å2": 2.7}], "P's_neighbours_in_the_pure_crystal": [{"to": "4 Al", "distance_Å": 2.37, "stretching_constant_eV_per_Å2": 6.3}], "principal_stiffnesses_against_moving_that_atom_alone_eV_per_Å2": {"S": [8.2, 8.2, 8.2], "P in the pure crystal": [12.5, 12.5, 12.5]}}, "HSE06": {"mean_conductivity_at_300_K_without_free_carriers_W_per_m_K": {"pure": 107, "1e17 per cm³": 107, "1e18 per cm³": 107, "1e19 per cm³": 106, "1e20 per cm³": 99.2, "1e21 per cm³": 70.6}, "defects_per_cm3_that_lower_it_by": {"a tenth": 1.5e+20, "half": "over 1e21"}, "with_1e20_defects_per_cm3": {"fall_at_300_K_percent": 7.3, "added_thermal_resistivity_at_300_K_m_K_per_kW": 0.73, "conductivity_at_300_K_with_part_of_the_scattering_W_per_m_K": {"the change of mass alone": 107, "the change of the bonds alone": 99.1}, "other_conductivities_W_per_m_K": {"at 200 K": {"pure": 194, "with_defects": 172}, "at 400 K": {"pure": 73.2, "with_defects": 69.4}, "at 600 K": {"pure": 44.3, "with_defects": 42.8}, "with boundaries that limit free paths to 20 nm, at 300 K": {"pure": 14.3, "with_defects": 13.5}, "with boundaries that limit free paths to 100 nm, at 300 K": {"pure": 36.7, "with_defects": 34.0}, "with boundaries that limit free paths to 1000 nm, at 300 K": {"pure": 75.0, "with_defects": 68.8}}, "below_which_half_of_the_heat_is_carried_by_relaxation_times_at_300_K": {"frequency_THz": {"pure": 3.2}, "free_path_nm": {"pure": 220}}, "mean_scattering_rates_of_phonons_at_300_K_per_ns": {"1 THz": {"by_the_defects": 0.0027, "by_their_mass_alone": 5.5e-05, "by_their_bonds_alone": 0.0027, "in_the_pure_crystal": 2.7}, "1.5 THz": {"by_the_defects": 0.016, "by_their_mass_alone": 0.0003, "by_their_bonds_alone": 0.016, "in_the_pure_crystal": 5.5}, "2 THz": {"by_the_defects": 0.063, "by_their_mass_alone": 0.0011, "by_their_bonds_alone": 0.063, "in_the_pure_crystal": 6.8}, "3 THz": {"by_the_defects": 0.8, "by_their_mass_alone": 0.0093, "by_their_bonds_alone": 0.82, "in_the_pure_crystal": 24}, "4 THz": {"by_the_defects": 4.4, "by_their_mass_alone": 0.047, "by_their_bonds_alone": 4.6, "in_the_pure_crystal": 42}, "6 THz": {"by_the_defects": 3.8, "by_their_mass_alone": 0.058, "by_their_bonds_alone": 3.9, "in_the_pure_crystal": 55}}}, "lowest_resonance": "none up to 7.2 THz, below which over 90% of the pure crystal's heat is carried", "the_guest's_neighbours": [{"to": "4 Al", "distance_Å": 2.43, "stretching_constant_eV_per_Å2": 2.7}], "P's_neighbours_in_the_pure_crystal": [{"to": "4 Al", "distance_Å": 2.37, "stretching_constant_eV_per_Å2": 6.5}], "principal_stiffnesses_against_moving_that_atom_alone_eV_per_Å2": {"S": [8.2, 8.2, 8.2], "P in the pure crystal": [12.7, 12.7, 12.7]}}, "PBEsol": {"mean_conductivity_at_300_K_without_free_carriers_W_per_m_K": {"pure": 84.3, "1e17 per cm³": 84.3, "1e18 per cm³": 84.2, "1e19 per cm³": 83.8, "1e20 per cm³": 79.9, "1e21 per cm³": 61.0}, "defects_per_cm3_that_lower_it_by": {"a tenth": 2.2e+20, "half": "over 1e21"}, "with_1e20_defects_per_cm3": {"fall_at_300_K_percent": 5.2, "added_thermal_resistivity_at_300_K_m_K_per_kW": 0.64, "conductivity_at_300_K_with_part_of_the_scattering_W_per_m_K": {"the change of mass alone": 84.2, "the change of the bonds alone": 79.9}, "other_conductivities_W_per_m_K": {"at 200 K": {"pure": 153, "with_defects": 141}, "at 400 K": {"pure": 57.6, "with_defects": 55.5}, "at 600 K": {"pure": 34.6, "with_defects": 33.8}, "with boundaries that limit free paths to 20 nm, at 300 K": {"pure": 12.0, "with_defects": 11.5}, "with boundaries that limit free paths to 100 nm, at 300 K": {"pure": 28.6, "with_defects": 27.0}, "with boundaries that limit free paths to 1000 nm, at 300 K": {"pure": 57.2, "with_defects": 53.9}}, "below_which_half_of_the_heat_is_carried_by_relaxation_times_at_300_K": {"frequency_THz": {"pure": 2.6}, "free_path_nm": {"pure": 310}}, "mean_scattering_rates_of_phonons_at_300_K_per_ns": {"1 THz": {"by_the_defects": 0.0032, "by_their_mass_alone": 6.8e-05, "by_their_bonds_alone": 0.0032, "in_the_pure_crystal": 3.0}, "1.5 THz": {"by_the_defects": 0.019, "by_their_mass_alone": 0.00039, "by_their_bonds_alone": 0.019, "in_the_pure_crystal": 6.0}, "2 THz": {"by_the_defects": 0.08, "by_their_mass_alone": 0.0015, "by_their_bonds_alone": 0.08, "in_the_pure_crystal": 7.8}, "3 THz": {"by_the_defects": 1.4, "by_their_mass_alone": 0.017, "by_their_bonds_alone": 1.4, "in_the_pure_crystal": 37}, "4 THz": {"by_the_defects": 7.1, "by_their_mass_alone": 0.064, "by_their_bonds_alone": 7.5, "in_the_pure_crystal": 71}, "6 THz": {"by_the_defects": 4.4, "by_their_mass_alone": 0.059, "by_their_bonds_alone": 4.4, "in_the_pure_crystal": 87}}}, "lowest_resonance": "none up to 6.7 THz, below which over 90% of the pure crystal's heat is carried", "the_guest's_neighbours": [{"to": "4 Al", "distance_Å": 2.43, "stretching_constant_eV_per_Å2": 2.8}], "P's_neighbours_in_the_pure_crystal": [{"to": "4 Al", "distance_Å": 2.37, "stretching_constant_eV_per_Å2": 6.3}], "principal_stiffnesses_against_moving_that_atom_alone_eV_per_Å2": {"S": [7.7, 7.7, 7.7], "P in the pure crystal": [11.8, 11.8, 11.8]}}}, "agreement": "At 300 K, 1e20 of these defects per cm³ lower the mean conductivity by 7.2% in r²SCAN, 7.3% in HSE06 and 5.2% in PBEsol. So the methods agree closely on the added resistivity, whose largest value is 1.14 times the smallest. Beside that of the P that it replaces, the guest's mean stiffness is 35% lower in r²SCAN, 35% lower in HSE06 and 35% lower in PBEsol. In every method the change of the bonds alone scatters more than that of mass. None of them has a resonance in the range that was searched.", "structure": {"host": {"cell_in_Å": {"r²SCAN": {"a": 5.473}, "HSE06": {"a": 5.47}, "PBEsol": {"a": 5.471}}, "sites_in_r²SCAN": [["Al", "4a", 0.0, 0.0, 0.0], ["P", "4c", 0.25, 0.25, 0.25]], "starting_structure": "a measured one from the Crystallography Open Database"}, "the_guest's_place_in_r²SCAN_as_fractions_of_the_cell": [0.25, 0.25, 0.25], "nearby_atoms_in_r²SCAN_in_Å_from_the_guest_with_x_along_a_and_y_in_the_plane_of_a_and_b": [["S", 0.0, 0.0, 0.0], ["Al", -1.41, -1.41, -1.41], ["Al", 1.41, 1.41, -1.41], ["Al", 1.41, -1.41, 1.41], ["Al", -1.41, 1.41, 1.41], ["P", 2.73, 2.73, 0.01], ["P", -2.73, -2.73, 0.01], ["P", -2.73, 0.01, -2.73], ["P", -0.01, 2.73, -2.73], ["P", 2.73, 0.01, 2.73], ["P", -0.01, -2.73, 2.73], ["P", 2.73, -2.73, -0.01], ["P", 0.01, -2.73, -2.73], ["P", 2.73, -0.01, -2.73], ["P", -2.73, 2.73, -0.01], ["P", -2.73, -0.01, 2.73], ["P", 0.01, 2.73, 2.73]]}, "notes": {"on all the methods": ["These values are for this defect alone, spread at random, with no clusters or precipitates. The higher concentrations may be far more than the crystal can dissolve.", "A charged defect comes with free carriers or with other defects that balance its charge, and their own scattering is left out, as is any heat that carriers conduct. For a shallow dopant, the free carriers can scatter more than the dopant does.", "The charge's pull on the ions is included only within the supercell. In 16 tests in r²SCAN, carrying it on to 11 Å by Coulomb's law typically raised the added resistivity by about 10% (from −4 to +21%), so it's probably a little low here, unless other charges screen that pull. The rates at the lowest frequencies typically rose by half, and at most nearly threefold, while some others fell. In 56 more tests it moved the lowest resonance by over 10% in about a tenth, and at most by a factor of two.", "Spin–orbit coupling is left out.", "In r²SCAN, the added resistivity at 1e20 per cm³ changes by under 0.1% without the finest mesh of wavevectors, by relaxation times, and by 14% if the second neighbours' own force constants come from the strain alone.", "The pure crystal's own force constants and scattering rates were calculated once beforehand, in 86 core-hours, which the runs below leave out.", "VASP prints its BRMIX warning once in a charged cell's first, rough run, since that starts from neutral atoms' density. That one is harmless."]}, "run_times": ["r²SCAN relaxation in VASP, 2 runs (64 to 216 atoms): 365 to 507 s each on 32 vCPUs (AMD EPYC, Intel Xeon).", "r²SCAN relaxation in VASP (64 atoms): 59 s on 16 vCPUs (AMD EPYC).", "r²SCAN force constants in VASP (64 atoms): 398 s on 16 vCPUs (Intel Xeon).", "the change in the force constants, and the supercell's stability, 4 runs: 1 to 2 s each on 4 vCPUs (AMD EPYC, Intel Xeon).", "r²SCAN force constants in VASP, 2 runs (216 atoms): 934 to 1,067 s each on 32 vCPUs (Intel Xeon).", "the T-matrix, and the Boltzmann equation in phono3py, 3 runs: 277 to 414 s each on 16 vCPUs (AMD EPYC, Intel Xeon).", "the scattering's phase shifts, for any resonances, 3 runs: 86 to 99 s each on 16 vCPUs (AMD EPYC).", "HSE06 relaxation in VASP (64 atoms): 155 s on 16 vCPUs (Intel Xeon).", "HSE06 force constants in VASP (64 atoms): 664 s on 16 vCPUs (AMD EPYC).", "PBEsol relaxation in VASP (64 atoms): 42 s on 16 vCPUs (AMD EPYC).", "PBEsol force constants in VASP (64 atoms): 202 s on 16 vCPUs (AMD EPYC)."]}